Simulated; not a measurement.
{"material": "amorphous Zn₆₉Ga₂₀Sn₁₁ oxide", "family": "amorphous oxide semiconductors", "design": {"base": "Zn", "second": "Sn", "second_percent": 11, "third": "Ga", "third_percent": 20, "fourth": null, "fourth_percent": 0}, "nominal_atomic_percent": {"Ga": 9.05, "O": 54.75, "Sn": 4.98, "Zn": 31.22}, "method": "One cell of this glass, which learned potentials quenched from the melt and DFT then relaxed. One cell's values scatter about the glass's. Springs kept the hot anions from pairing. So fast a quench leaves more disorder than a real glass has, and the composition may really crystallise or unmix. VASP then calculated the cells in r²SCAN+rVV10 at one k-point, without spin. A cell counts as relaxed if no force is over 0.15 eV/Å. A learned potential proposes how the ions follow a strain or a field, and directions in which it slides are pinned. That can leave one cell's modulus a fifth too high. The moduli are Voigt's averages, an upper bound. Neighbours are counted within 1.32 times the cation's usual distance to its three nearest anions, and their means are over the cations. The mean bond length averages each kind of bond's median. The formation energy is from the elements' crystals and molecules, whose runs had their own cutoff and k-meshes, with no correction. The electrons' responses are plain r²SCAN's. ε∞ is from our DFT code, by perturbation theory on a 3×3×3 mesh, with the cells as VASP had relaxed them. The ions' part of κ is VASP's, with Born charges from a finite field at one k-point. The spectrum is VASP's, of independent electrons on a 3×3×3 mesh, with the empty bands raised by HSE06's shift. Tauc's line is fitted where α is 30,000 to 200,000 per cm, and no gap is given where it ends well below the cells' lowest transitions. The index is at 633 nm, from our DFT code's ε∞, with that spectrum's dispersion.", "check_against_measurements": {"summary": "Against measurements on dense films and bulk glasses of oxides and oxynitrides, this method's mean error, and its root-mean-square error in a change, were: density 1% low and 5% (45 cases); Young's modulus 18% low and 21% (29 cases); index 1% high and 3% (34 cases); dielectric constant κ 3% low and 37% (76 cases); Tauc gap 13% low and 23% (31 cases, and 1 with no value). Over amorphous materials of all sorts, they were 1% high and 2% for 50 bond lengths, and 1% high and 13% for 53 coordination numbers. No formation energy or thermal conductivity was compared. Those cases had ε∞ from VASP's finite field at one k-point, so the index and κ with our DFT code's ε∞ haven't been compared with measurements.", "properties": {"density": {"bar": "met", "least_change_taken_as_resolved": "12%"}, "Young's modulus": {"bar": "missed, with an error in a change of 21% (23% among films), against a bar of 11% and 64% for predicting no change", "least_change_taken_as_resolved": "26%"}, "refractive index": {"bar": "missed, with an error in a change of 4.1% among films, against a bar of 3.5% and 19% for predicting no change", "least_change_taken_as_resolved": "7%"}, "dielectric constant κ": {"bar": "missed, with an error in a change of 37% (45% among films), against a bar of 15% and 90% for predicting no change", "least_change_taken_as_resolved": "57%"}, "mean bond length": {"bar": "missed, with an error in a change of 2.7% among films, against a bar of 2% and 22% for predicting no change", "least_change_taken_as_resolved": "4%"}, "mean coordination number": {"bar": "missed, with an error in a change of 13% (15% among films), against a bar of 10% and 69% for predicting no change", "least_change_taken_as_resolved": "17%"}}}, "atoms_in_the_cell": {"Ga": 10, "O": 57, "Sn": 5, "Zn": 32}, "density_g_per_cm3": 5.691, "youngs_modulus_gpa": 111.93, "mean_coordination": 4.532, "mean_bond_length_angstrom": 1.986, "formation_energy_ev_per_atom": -1.706, "static_dielectric_constant": 13.207, "refractive_index": 2.066, "bulk_modulus_gpa": 119.287, "shear_modulus_gpa": 41.653, "electronic_dielectric_constant": 4.061, "hse06_gap_between_levels_at_gamma_ev": 2.576, "failures": [], "structure_from_the_learned_potential": {"cubic_cell_side_angstrom": 10.796, "positions_angstrom": {"Ga": [[9.875, 5.483, 8.326], [10.103, 9.843, 2.534], [0.584, 10.322, 7.094], [4.744, 6.437, 2.209], [7.504, 1.04, 3.339], [6.931, 0.179, 0.072], [3.712, 10.626, 6.784], [2.781, 0.185, 3.845], [6.427, 4.229, 3.866], [6.09, 2.131, 6.003]], "O": [[6.263, 10.62, 3.969], [9.218, 2.35, 10.269], [8.692, 1.309, 7.699], [0.469, 5.547, 2.149], [3.392, 0.261, 8.581], [2.418, 3.874, 6.397], [0.806, 5.648, 7.788], [5.136, 3.277, 4.908], [8.978, 6.708, 7.29], [1.067, 2.992, 9.064], [6.148, 6.354, 7.316], [1.2, 1.169, 3.635], [2.097, 5.314, 10.549], [3.611, 5.891, 8.135], [5.493, 9.983, 0.524], [2.07, 9.549, 6.495], [3.119, 1.081, 5.421], [0.331, 1.331, 6.33], [7.96, 4.76, 4.783], [9.207, 3.833, 7.773], [8.323, 10.115, 9.957], [5.128, 6.057, 0.414], [8.151, 5.854, 2.251], [9.377, 3.301, 2.35], [9.753, 9.681, 6.455], [0.071, 8.089, 10.441], [7.772, 1.912, 5.14], [4.45, 8.173, 9.519], [6.385, 1.481, 9.681], [10.667, 3.815, 4.931], [2.887, 6.657, 2.103], [0.749, 8.824, 3.017], [7.603, 7.293, 10.232], [0.038, 0.24, 1.225], [10.317, 6.497, 4.634], [7.793, 0.933, 1.479], [4.542, 8.986, 6.175], [8.742, 8.837, 1.902], [5.207, 5.612, 3.785], [6.488, 3.354, 7.402], [6.913, 9.05, 7.433], [6.551, 2.798, 2.721], [5.389, 0.786, 6.935], [3.736, 0.896, 2.399], [3.403, 9.278, 3.579], [5.767, 7.977, 2.22], [7.64, 7.914, 4.843], [2.369, 6.459, 4.974], [2.516, 9.98, 0.519], [9.846, 5.251, 10.193], [1.242, 2.815, 1.178], [4.145, 3.485, 9.089], [2.544, 3.713, 3.682], [0.26, 0.003, 8.861], [9.317, 0.38, 3.638], [4.103, 3.828, 1.524], [7.087, 4.01, 10.443]], "Sn": [[9.614, 5.001, 3.375], [2.31, 4.381, 8.446], [1.567, 2.514, 5.138], [2.249, 4.503, 1.764], [7.764, 2.755, 8.865]], "Zn": [[9.449, 7.936, 5.706], [10.775, 3.485, 10.622], [0.469, 6.376, 0.22], [1.054, 9.651, 10.152], [9.766, 0.52, 10.451], [2.398, 8.688, 1.955], [6.406, 9.372, 5.52], [8.048, 5.615, 0.311], [5.125, 4.113, 10.729], [3.62, 4.884, 4.897], [4.713, 1.669, 8.662], [10.542, 1.817, 2.5], [3.578, 6.538, 10.036], [0.868, 5.514, 5.871], [10.567, 2.001, 8.119], [7.869, 2.891, 1.151], [8.141, 10.316, 7.971], [7.357, 6.289, 5.866], [7.52, 7.475, 8.34], [3.996, 9.985, 10.019], [2.107, 1.042, 1.209], [1.123, 6.993, 3.491], [4.916, 7.85, 7.682], [2.99, 8.224, 5.288], [5.144, 9.88, 2.548], [5.918, 7.985, 0.156], [5.221, 4.769, 7.846], [7.597, 7.681, 2.919], [4.473, 2.565, 2.975], [9.035, 8.465, 0.046], [9.325, 0.632, 5.582], [8.924, 3.395, 5.902]]}}, "structure_relaxed_by_dft": {"cubic_cell_side_angstrom": 10.781, "positions_angstrom": {"Ga": [[9.86, 5.499, 8.331], [10.096, 9.819, 2.525], [0.586, 10.317, 7.078], [4.734, 6.444, 2.222], [7.498, 1.05, 3.328], [6.928, 0.176, 0.06], [3.708, 10.599, 6.768], [2.761, 0.167, 3.844], [6.428, 4.242, 3.837], [6.082, 2.118, 5.979]], "O": [[6.244, 10.629, 3.976], [9.206, 2.352, 10.26], [8.68, 1.32, 7.683], [0.457, 5.531, 2.152], [3.365, 0.264, 8.563], [2.433, 3.859, 6.4], [0.808, 5.645, 7.782], [5.129, 3.271, 4.881], [8.968, 6.72, 7.282], [1.067, 2.992, 9.05], [6.146, 6.332, 7.321], [1.188, 1.166, 3.634], [2.089, 5.299, 10.538], [3.612, 5.898, 8.125], [5.483, 9.977, 0.525], [2.063, 9.524, 6.466], [3.117, 1.085, 5.414], [0.332, 1.334, 6.317], [7.951, 4.758, 4.787], [9.193, 3.843, 7.777], [8.322, 10.096, 9.933], [5.13, 6.049, 0.427], [8.094, 5.812, 2.27], [9.354, 3.286, 2.368], [9.729, 9.676, 6.453], [0.094, 8.081, 10.418], [7.774, 1.913, 5.125], [4.44, 8.162, 9.513], [6.374, 1.487, 9.664], [10.65, 3.815, 4.941], [2.87, 6.647, 2.094], [0.767, 8.812, 3.011], [7.589, 7.287, 10.218], [0.052, 0.236, 1.215], [10.298, 6.499, 4.621], [7.798, 0.925, 1.47], [4.534, 8.953, 6.164], [8.749, 8.789, 1.888], [5.198, 5.623, 3.802], [6.48, 3.344, 7.378], [6.889, 9.056, 7.427], [6.549, 2.798, 2.7], [5.383, 0.772, 6.922], [3.73, 0.883, 2.397], [3.401, 9.248, 3.572], [5.757, 7.985, 2.225], [7.627, 7.913, 4.837], [2.363, 6.434, 4.973], [2.529, 9.955, 0.511], [9.822, 5.254, 10.199], [1.238, 2.803, 1.173], [4.136, 3.483, 9.083], [2.525, 3.714, 3.682], [0.263, 0.013, 8.847], [9.307, 0.366, 3.629], [4.1, 3.819, 1.537], [7.075, 4.011, 10.412]], "Sn": [[9.597, 4.989, 3.381], [2.31, 4.384, 8.437], [1.568, 2.516, 5.131], [2.242, 4.483, 1.765], [7.753, 2.758, 8.849]], "Zn": [[9.434, 7.935, 5.693], [10.762, 3.491, 10.606], [0.465, 6.375, 0.251], [1.084, 9.64, 10.112], [9.767, 0.523, 10.422], [2.411, 8.663, 1.935], [6.392, 9.371, 5.516], [8.019, 5.614, 0.322], [5.123, 4.099, 10.73], [3.626, 4.862, 4.91], [4.704, 1.669, 8.636], [10.53, 1.815, 2.486], [3.568, 6.534, 10.043], [0.854, 5.506, 5.866], [10.551, 2.02, 8.097], [7.868, 2.888, 1.135], [8.16, 10.292, 7.948], [7.34, 6.29, 5.86], [7.498, 7.481, 8.327], [4.009, 9.985, 9.994], [2.096, 1.017, 1.218], [1.127, 6.98, 3.487], [4.867, 7.795, 7.668], [2.985, 8.196, 5.272], [5.131, 9.887, 2.547], [5.91, 7.981, 0.161], [5.219, 4.75, 7.849], [7.581, 7.668, 2.917], [4.479, 2.544, 2.977], [9.037, 8.448, 0.021], [9.31, 0.633, 5.563], [8.9, 3.4, 5.91]]}}, "run_times": ["r²SCAN response to a field in our DFT code, 4 runs (97 to 104 atoms): 28 to 40 s each on one H100."]}